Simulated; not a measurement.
{"series": "Core levels of the products of the adsorption of PCl3 on the metals, nitrides and oxides that meet in selective deposition", "what_changes": "the surface", "about": "These values are gathered from the members' own records, and the series may have further members that aren't given here. A pair of members is compared in the methods that have both. The methods disagree on it if two put it in opposite orders, each by more than any stated margin, and it's otherwise too close to tell if one is within that margin. Signs are counted likewise. A percentage is null where the mean size is within the margin. Agreement between methods doesn't show that they're right.", "quantities": [{"quantity": "P 2p3/2 binding energy from the Fermi level, in eV", "methods_and_checks": ["Plane-wave PAW DFT in VASP 6.6.1, as the difference of total energies with and without a core hole, corrected on a surface for the hole's periodic images. Each functional takes the same structure, which r²SCAN+rVV10 in our DFT code relaxed, mostly from a learned potential's proposal. Each element's binding energies are tied to one measured line, so the functionals' agreement on their size shows little, and it's their changes between members that test them. The runs have a frozen core, and on our test molecules r²SCAN's 2p shifts of Al, Si, P and S were on average 6 to 7% larger than all-electron PySCF's, by up to 0.6 eV, and some metals' were off by as large a share or more. A small shift whose initial- and final-state parts nearly cancel can be off by a larger one. A member with unlike atoms of an element gives the sort that its note names. Unless the quantity names an element, that atom can be of another element from one member to the next, as the one that binds comes first. Outside metals each face has its own zero, its vacuum level, so a change of binding energy between faces includes that of their potentials, and spectra wouldn't show it as it stands. Members can differ in their site and coverage, and their own records have the known errors."], "members": [{"member": "bare Cu(111)", "note": "2p3/2 of P, bonded to 4 Cu of the surface; its sort is unchecked against measurements", "r²SCAN": 127.75, "RPBE": 127.9, "PBEsol": 128.07}, {"member": "bare Co(0001)", "note": "2p3/2 of P, bonded to 3 Co of the surface; its sort is unchecked against measurements", "r²SCAN": 127.83, "RPBE": 128.02, "PBEsol": 128.19}, {"member": "bare Ru(0001)", "note": "2p3/2 of P, bonded to 3 Ru of the surface; its sort is unchecked against measurements", "r²SCAN": 128.17, "RPBE": 128.26, "PBEsol": 128.39}, {"member": "Ru(0001), with a quarter layer of O in hcp hollows (2×2)", "note": "2p3/2 of P in ClP, bonded to Cl, and to O and 2 Ru of the surface; its sort is unchecked against measurements", "r²SCAN": 130.45, "RPBE": 130.43, "PBEsol": 130.48}, {"member": "bare Mo(110)", "note": "2p3/2 of P, bonded to 4 Mo of the surface; its own record has a doubt; its sort is unchecked against measurements", "r²SCAN": 127.94, "RPBE": 128.08, "PBEsol": 128.22}, {"member": "bare W(110)", "note": "2p3/2 of P, bonded to 4 W of the surface; its sort is unchecked against measurements", "r²SCAN": 128.14, "RPBE": 128.26, "PBEsol": 128.38}, {"member": "bare TiN(100)", "note": "2p3/2 of P in Cl2P, bonded to 2 Cl, and to Ti of the surface; its sort is unchecked against measurements", "r²SCAN": 130.23, "RPBE": 130.17, "PBEsol": 130.26}], "agreement": {"margin": 0.1, "all methods": {"on_each_member's_sign": {"agree": 7, "disagree": 0}, "on_each_pair's_order": {"agree": 18, "disagree": 0, "too_close_to_tell": 3}}, "RPBE against r²SCAN": {"on_each_member's_sign": {"agree": 7, "disagree": 0}, "on_each_pair's_order": {"agree": 18, "disagree": 0, "too_close_to_tell": 3}, "mean_difference": 0.0871, "mean_absolute_difference_as_percent_of_the_mean_size": 0.1, "mean_absolute_difference_in_changes_between_members_as_percent_of_their_mean_size": 8.7}, "PBEsol against r²SCAN": {"on_each_member's_sign": {"agree": 7, "disagree": 0}, "on_each_pair's_order": {"agree": 18, "disagree": 0, "too_close_to_tell": 3}, "mean_difference": 0.211, "mean_absolute_difference_as_percent_of_the_mean_size": 0.2, "mean_absolute_difference_in_changes_between_members_as_percent_of_their_mean_size": 12.4}}}, {"quantity": "shift from free PCl3's P bonded to 3 Cl, in eV", "methods_and_checks": ["Plane-wave PAW DFT in VASP 6.6.1, as the difference of total energies with and without a core hole, corrected on a surface for the hole's periodic images. Each functional takes the same structure, which r²SCAN+rVV10 in our DFT code relaxed, mostly from a learned potential's proposal. Each element's binding energies are tied to one measured line, so the functionals' agreement on their size shows little, and it's their changes between members that test them. The runs have a frozen core, and on our test molecules r²SCAN's 2p shifts of Al, Si, P and S were on average 6 to 7% larger than all-electron PySCF's, by up to 0.6 eV, and some metals' were off by as large a share or more. A small shift whose initial- and final-state parts nearly cancel can be off by a larger one. A member with unlike atoms of an element gives the sort that its note names. Unless the quantity names an element, that atom can be of another element from one member to the next, as the one that binds comes first. Outside metals each face has its own zero, its vacuum level, so a change of binding energy between faces includes that of their potentials, and spectra wouldn't show it as it stands. Members can differ in their site and coverage, and their own records have the known errors."], "members": [{"member": "bare Cu(111)", "note": "2p3/2 of P, bonded to 4 Cu of the surface; counted from free PCl3's P bonded to 3 Cl; its sort is unchecked against measurements", "r²SCAN": -7.26, "RPBE": -7.13, "PBEsol": -6.74}, {"member": "bare Co(0001)", "note": "2p3/2 of P, bonded to 3 Co of the surface; counted from free PCl3's P bonded to 3 Cl; its sort is unchecked against measurements", "r²SCAN": -7.02, "RPBE": -6.84, "PBEsol": -6.44}, {"member": "bare Ru(0001)", "note": "2p3/2 of P, bonded to 3 Ru of the surface; counted from free PCl3's P bonded to 3 Cl; its sort is unchecked against measurements", "r²SCAN": -6.64, "RPBE": -6.5, "PBEsol": -6.17}, {"member": "Ru(0001), with a quarter layer of O in hcp hollows (2×2)", "note": "2p3/2 of P in ClP, bonded to Cl, and to O and 2 Ru of the surface; counted from free PCl3's P bonded to 3 Cl; its sort is unchecked against measurements", "r²SCAN": -4.2, "RPBE": -4.18, "PBEsol": -3.95}, {"member": "bare Mo(110)", "note": "2p3/2 of P, bonded to 4 Mo of the surface; counted from free PCl3's P bonded to 3 Cl; its own record has a doubt; its sort is unchecked against measurements", "r²SCAN": -7.29, "RPBE": -7.11, "PBEsol": -6.77}, {"member": "bare W(110)", "note": "2p3/2 of P, bonded to 4 W of the surface; counted from free PCl3's P bonded to 3 Cl; its sort is unchecked against measurements", "r²SCAN": -6.81, "RPBE": -6.69, "PBEsol": -6.43}, {"member": "bare TiN(100)", "note": "2p3/2 of P in Cl2P, bonded to 2 Cl, and to Ti of the surface; counted from free PCl3's P bonded to 3 Cl; its sort is unchecked against measurements", "r²SCAN": -6.92, "RPBE": -6.83, "PBEsol": -6.56}, {"member": "Si(100)-(2×1), with one H on each dimer atom", "note": "2p3/2 of P in Cl2P, bonded to 2 Cl, and to Si of the surface; counted from free PCl3's P bonded to 3 Cl; its own record has a doubt; its sort is unchecked against measurements. Its energy was slow to settle, probably as electrons drifted into a level that the hole pulls down, so every functional's value may include some or all of that transfer.", "r²SCAN": -3.65, "HSE06": -3.68, "PBEsol": -3.6}, {"member": "hydroxylated α-Al₂O₃(0001), with 15.3 bridging OH per nm²", "note": "2p3/2 of P in Cl2P, bonded to 2 Cl, and to O of the surface; counted from free PCl3's P bonded to 3 Cl; its sort is unchecked against measurements", "r²SCAN": -2.69, "HSE06": -2.65, "PBEsol": -2.72}, {"member": "hydroxylated monoclinic HfO₂(-111), with 2.3 terminal OH and 2.3 bridging OH per nm²", "note": "2p3/2 of P in Cl2P, bonded to 2 Cl, and to O of the surface; counted from free PCl3's P bonded to 3 Cl; its sort is unchecked against measurements", "r²SCAN": -1.99, "HSE06": -1.9, "PBEsol": -2.05}], "agreement": {"margin": 0.1, "all methods": {"on_each_member's_sign": {"agree": 10, "disagree": 0}, "on_each_pair's_order": {"agree": 42, "disagree": 0, "too_close_to_tell": 3}}, "PBEsol against r²SCAN": {"on_each_member's_sign": {"agree": 10, "disagree": 0}, "on_each_pair's_order": {"agree": 42, "disagree": 0, "too_close_to_tell": 3}, "mean_difference": 0.304, "mean_absolute_difference_as_percent_of_the_mean_size": 5.9, "mean_absolute_difference_in_changes_between_members_as_percent_of_their_mean_size": 12.1}, "RPBE against r²SCAN": {"on_each_member's_sign": {"agree": 7, "disagree": 0}, "on_each_pair's_order": {"agree": 19, "disagree": 0, "too_close_to_tell": 2}, "mean_difference": 0.123, "mean_absolute_difference_as_percent_of_the_mean_size": 1.9, "mean_absolute_difference_in_changes_between_members_as_percent_of_their_mean_size": 6.3}, "HSE06 against r²SCAN": {"on_each_member's_sign": {"agree": 3, "disagree": 0}, "on_each_pair's_order": {"agree": 3, "disagree": 0}, "mean_difference": 0.0333, "mean_absolute_difference_as_percent_of_the_mean_size": 1.9, "mean_absolute_difference_in_changes_between_members_as_percent_of_their_mean_size": 7.2}}}, {"quantity": "Cl 2p3/2 binding energy from the Fermi level, in eV", "methods_and_checks": ["Plane-wave PAW DFT in VASP 6.6.1, as the difference of total energies with and without a core hole, corrected on a surface for the hole's periodic images. Each functional takes the same structure, which r²SCAN+rVV10 in our DFT code relaxed, mostly from a learned potential's proposal. Each element's binding energies are tied to one measured line, so the functionals' agreement on their size shows little, and it's their changes between members that test them. The runs have a frozen core, and on our test molecules r²SCAN's 2p shifts of Al, Si, P and S were on average 6 to 7% larger than all-electron PySCF's, by up to 0.6 eV, and some metals' were off by as large a share or more. A small shift whose initial- and final-state parts nearly cancel can be off by a larger one. A member with unlike atoms of an element gives the sort that its note names. Unless the quantity names an element, that atom can be of another element from one member to the next, as the one that binds comes first. Outside metals each face has its own zero, its vacuum level, so a change of binding energy between faces includes that of their potentials, and spectra wouldn't show it as it stands. Members can differ in their site and coverage, and their own records have the known errors."], "members": [{"member": "bare Cu(111)", "note": "2p3/2 of Cl, bonded to 3 Cu of the surface; its sort is unchecked against measurements", "r²SCAN": 198.24, "RPBE": 198.31, "PBEsol": 198.33}, {"member": "bare Co(0001)", "note": "2p3/2 of Cl, bonded to 3 Co of the surface; its sort is unchecked against measurements", "r²SCAN": 198.58, "RPBE": 198.6, "PBEsol": 198.64}, {"member": "bare Ru(0001)", "note": "2p3/2 of Cl, bonded to 3 Ru of the surface; its sort is unchecked against measurements", "r²SCAN": 198.8, "RPBE": 198.87, "PBEsol": 198.92}, {"member": "Ru(0001), with a quarter layer of O in hcp hollows (2×2)", "note": "2p3/2 of Cl, bonded to 3 Ru of the surface; its sort is unchecked against measurements", "r²SCAN": 198.42, "RPBE": 198.51, "PBEsol": 198.58}, {"member": "bare Mo(110)", "note": "2p3/2 of Cl, bonded to 3 Mo of the surface; its own record has a doubt; its sort is unchecked against measurements", "r²SCAN": 199.31, "RPBE": 199.35, "PBEsol": 199.41}, {"member": "bare W(110)", "note": "2p3/2 of Cl, bonded to 3 W of the surface; its sort is unchecked against measurements", "r²SCAN": 199.56, "RPBE": 199.6, "PBEsol": 199.63}, {"member": "bare TiN(100)", "note": "2p3/2 of Cl, bonded to Ti of the surface; its sort is unchecked against measurements", "r²SCAN": 198.02, "RPBE": 198.0, "PBEsol": 198.0}], "agreement": {"margin": 0.1, "all methods": {"on_each_member's_sign": {"agree": 7, "disagree": 0}, "on_each_pair's_order": {"agree": 20, "disagree": 0, "too_close_to_tell": 1}}, "RPBE against r²SCAN": {"on_each_member's_sign": {"agree": 7, "disagree": 0}, "on_each_pair's_order": {"agree": 20, "disagree": 0, "too_close_to_tell": 1}, "mean_difference": 0.0443, "mean_absolute_difference_as_percent_of_the_mean_size": 0.0, "mean_absolute_difference_in_changes_between_members_as_percent_of_their_mean_size": 6.4}, "PBEsol against r²SCAN": {"on_each_member's_sign": {"agree": 7, "disagree": 0}, "on_each_pair's_order": {"agree": 20, "disagree": 0, "too_close_to_tell": 1}, "mean_difference": 0.0829, "mean_absolute_difference_as_percent_of_the_mean_size": 0.0, "mean_absolute_difference_in_changes_between_members_as_percent_of_their_mean_size": 9.7}}}, {"quantity": "shift from free PCl3's Cl bonded to P, in eV", "methods_and_checks": ["Plane-wave PAW DFT in VASP 6.6.1, as the difference of total energies with and without a core hole, corrected on a surface for the hole's periodic images. Each functional takes the same structure, which r²SCAN+rVV10 in our DFT code relaxed, mostly from a learned potential's proposal. Each element's binding energies are tied to one measured line, so the functionals' agreement on their size shows little, and it's their changes between members that test them. The runs have a frozen core, and on our test molecules r²SCAN's 2p shifts of Al, Si, P and S were on average 6 to 7% larger than all-electron PySCF's, by up to 0.6 eV, and some metals' were off by as large a share or more. A small shift whose initial- and final-state parts nearly cancel can be off by a larger one. A member with unlike atoms of an element gives the sort that its note names. Unless the quantity names an element, that atom can be of another element from one member to the next, as the one that binds comes first. Outside metals each face has its own zero, its vacuum level, so a change of binding energy between faces includes that of their potentials, and spectra wouldn't show it as it stands. Members can differ in their site and coverage, and their own records have the known errors."], "members": [{"member": "bare Cu(111)", "note": "2p3/2 of Cl, bonded to 3 Cu of the surface; counted from free PCl3's Cl bonded to P; its sort is unchecked against measurements", "r²SCAN": -3.31, "RPBE": -3.37, "PBEsol": -3.13}, {"member": "bare Co(0001)", "note": "2p3/2 of Cl, bonded to 3 Co of the surface; counted from free PCl3's Cl bonded to P; its sort is unchecked against measurements", "r²SCAN": -2.8, "RPBE": -2.91, "PBEsol": -2.64}, {"member": "bare Ru(0001)", "note": "2p3/2 of Cl, bonded to 3 Ru of the surface; counted from free PCl3's Cl bonded to P; its sort is unchecked against measurements", "r²SCAN": -2.55, "RPBE": -2.55, "PBEsol": -2.28}, {"member": "Ru(0001), with a quarter layer of O in hcp hollows (2×2)", "note": "2p3/2 of Cl, bonded to 3 Ru of the surface; counted from free PCl3's Cl bonded to P; its sort is unchecked against measurements", "r²SCAN": -2.76, "RPBE": -2.76, "PBEsol": -2.5}, {"member": "bare Mo(110)", "note": "2p3/2 of Cl, bonded to 3 Mo of the surface; counted from free PCl3's Cl bonded to P; its own record has a doubt; its sort is unchecked against measurements", "r²SCAN": -2.45, "RPBE": -2.49, "PBEsol": -2.24}, {"member": "bare W(110)", "note": "2p3/2 of Cl, bonded to 3 W of the surface; counted from free PCl3's Cl bonded to P; its sort is unchecked against measurements", "r²SCAN": -1.92, "RPBE": -2.01, "PBEsol": -1.84}, {"member": "bare TiN(100)", "note": "2p3/2 of Cl, bonded to Ti of the surface; counted from free PCl3's Cl bonded to P; its sort is unchecked against measurements", "r²SCAN": -5.66, "RPBE": -5.67, "PBEsol": -5.48}, {"member": "Si(100)-(2×1), with one H on each dimer atom", "note": "2p3/2 of Cl, bonded to Si of the surface; counted from free PCl3's Cl bonded to P; its sort is unchecked against measurements", "r²SCAN": -2.44, "HSE06": -2.49, "PBEsol": -2.48}, {"member": "hydroxylated α-Al₂O₃(0001), with 15.3 bridging OH per nm²", "note": "2p3/2 of Cl in Cl2P, bonded to P; counted from free PCl3's Cl bonded to P; its sort is unchecked against measurements", "r²SCAN": -2.81, "HSE06": -2.84, "PBEsol": -2.8}, {"member": "hydroxylated monoclinic HfO₂(-111), with 2.3 terminal OH and 2.3 bridging OH per nm²", "note": "2p3/2 of Cl, bonded to Hf of the surface; counted from free PCl3's Cl bonded to P; its sort is unchecked against measurements", "r²SCAN": -3.61, "HSE06": -3.63, "PBEsol": -3.53}], "agreement": {"margin": 0.1, "all methods": {"on_each_member's_sign": {"agree": 10, "disagree": 0}, "on_each_pair's_order": {"agree": 38, "disagree": 1, "too_close_to_tell": 6}}, "PBEsol against r²SCAN": {"on_each_member's_sign": {"agree": 10, "disagree": 0}, "on_each_pair's_order": {"agree": 38, "disagree": 1, "too_close_to_tell": 6}, "mean_difference": 0.139, "mean_absolute_difference_as_percent_of_the_mean_size": 4.8, "mean_absolute_difference_in_changes_between_members_as_percent_of_their_mean_size": 11.7}, "RPBE against r²SCAN": {"on_each_member's_sign": {"agree": 7, "disagree": 0}, "on_each_pair's_order": {"agree": 19, "disagree": 0, "too_close_to_tell": 2}, "mean_difference": -0.0443, "mean_absolute_difference_as_percent_of_the_mean_size": 1.4, "mean_absolute_difference_in_changes_between_members_as_percent_of_their_mean_size": 4.2}, "HSE06 against r²SCAN": {"on_each_member's_sign": {"agree": 3, "disagree": 0}, "on_each_pair's_order": {"agree": 3, "disagree": 0}, "mean_difference": -0.0333, "mean_absolute_difference_as_percent_of_the_mean_size": 1.1, "mean_absolute_difference_in_changes_between_members_as_percent_of_their_mean_size": 2.6}}}, {"quantity": "shift from the substrate's own line, of a surface atom that the species has changed, in eV", "methods_and_checks": ["Plane-wave PAW DFT in VASP 6.6.1, as the difference of total energies with and without a core hole, corrected on a surface for the hole's periodic images. Each functional takes the same structure, which r²SCAN+rVV10 in our DFT code relaxed, mostly from a learned potential's proposal. Each element's binding energies are tied to one measured line, so the functionals' agreement on their size shows little, and it's their changes between members that test them. The runs have a frozen core, and on our test molecules r²SCAN's 2p shifts of Al, Si, P and S were on average 6 to 7% larger than all-electron PySCF's, by up to 0.6 eV, and some metals' were off by as large a share or more. A small shift whose initial- and final-state parts nearly cancel can be off by a larger one. A member with unlike atoms of an element gives the sort that its note names. Unless the quantity names an element, that atom can be of another element from one member to the next, as the one that binds comes first. Outside metals each face has its own zero, its vacuum level, so a change of binding energy between faces includes that of their potentials, and spectra wouldn't show it as it stands. Members can differ in their site and coverage, and their own records have the known errors."], "members": [{"member": "bare Cu(111)", "note": "2p3/2 of surface Cu bonded to 9 Cu, and to P of the species; the mean of 1 at -0.11 and 2 at 0.19 in r²SCAN; its sort is unchecked against measurements", "r²SCAN": 0.09, "RPBE": 0.1, "PBEsol": 0.1}, {"member": "bare Co(0001)", "note": "2p3/2 of surface Co bonded to 9 Co, and to P of the species; its own record has a doubt; its sort is unchecked against measurements", "r²SCAN": -0.07, "RPBE": -0.06, "PBEsol": -0.08}, {"member": "bare Ru(0001)", "note": "3d5/2 of surface Ru bonded to 9 Ru, and to P of the species; its sort is unchecked against measurements", "r²SCAN": -0.28, "RPBE": -0.28, "PBEsol": -0.28}, {"member": "Ru(0001), with a quarter layer of O in hcp hollows (2×2)", "note": "3d5/2 of surface Ru bonded to 9 Ru, and to P of the species; its sort is unchecked against measurements", "r²SCAN": -0.23, "RPBE": -0.23, "PBEsol": -0.24}, {"member": "bare Mo(110)", "note": "3d5/2 of surface Mo bonded to 10 Mo, and to P of the species; its own record has a doubt; its sort is unchecked against measurements", "r²SCAN": -0.18, "RPBE": -0.2, "PBEsol": -0.21}, {"member": "bare W(110)", "note": "4f7/2 of surface W bonded to 10 W, and to P of the species; its sort is unchecked against measurements", "r²SCAN": -0.16, "RPBE": -0.17, "PBEsol": -0.17}, {"member": "bare TiN(100)", "note": "2p3/2 of surface Ti bonded to 5 N, and to Cl of the species; its sort is unchecked against measurements", "r²SCAN": 0.22, "RPBE": 0.18, "PBEsol": 0.17}, {"member": "Si(100)-(2×1), with one H on each dimer atom", "note": "2p3/2 of surface Si bonded to H and 2 Si, and to Cl of the species; its sort is unchecked against measurements", "r²SCAN": 1.2, "HSE06": 1.19, "PBEsol": 1.04}, {"member": "hydroxylated α-Al₂O₃(0001), with 15.3 bridging OH per nm²", "note": "1s of surface O bonded to Al, and to P of the species; its sort is unchecked against measurements", "r²SCAN": 1.74, "HSE06": 1.72, "PBEsol": 1.67}, {"member": "hydroxylated monoclinic HfO₂(-111), with 2.3 terminal OH and 2.3 bridging OH per nm²", "note": "4f7/2 of surface Hf bonded to 6 O, and to Cl of the species; its sort is unchecked against measurements", "r²SCAN": 0.02, "HSE06": 0.03, "PBEsol": 0.02}], "agreement": {"margin": 0.1, "all methods": {"on_each_member's_sign": {"agree": 7, "disagree": 0, "too_close_to_tell": 3}, "on_each_pair's_order": {"agree": 36, "disagree": 0, "too_close_to_tell": 9}}, "PBEsol against r²SCAN": {"on_each_member's_sign": {"agree": 7, "disagree": 0, "too_close_to_tell": 3}, "on_each_pair's_order": {"agree": 36, "disagree": 0, "too_close_to_tell": 9}, "mean_difference": -0.033, "mean_absolute_difference_as_percent_of_the_mean_size": 8.4, "mean_absolute_difference_in_changes_between_members_as_percent_of_their_mean_size": 7.5}, "RPBE against r²SCAN": {"on_each_member's_sign": {"agree": 5, "disagree": 0, "too_close_to_tell": 2}, "on_each_pair's_order": {"agree": 14, "disagree": 0, "too_close_to_tell": 7}, "mean_difference": -0.00714, "mean_absolute_difference_as_percent_of_the_mean_size": 7.3, "mean_absolute_difference_in_changes_between_members_as_percent_of_their_mean_size": 9.8}, "HSE06 against r²SCAN": {"on_each_member's_sign": {"agree": 2, "disagree": 0, "too_close_to_tell": 1}, "on_each_pair's_order": {"agree": 3, "disagree": 0}, "mean_difference": -0.00667, "mean_absolute_difference_as_percent_of_the_mean_size": 1.4, "mean_absolute_difference_in_changes_between_members_as_percent_of_their_mean_size": 1.7}}}, {"quantity": "P 2p3/2 binding energy from the clean face's vacuum level, in eV", "methods_and_checks": ["Plane-wave PAW DFT in VASP 6.6.1, as the difference of total energies with and without a core hole, corrected on a surface for the hole's periodic images. Each functional takes the same structure, which r²SCAN+rVV10 in our DFT code relaxed, mostly from a learned potential's proposal. Each element's binding energies are tied to one measured line, so the functionals' agreement on their size shows little, and it's their changes between members that test them. The runs have a frozen core, and on our test molecules r²SCAN's 2p shifts of Al, Si, P and S were on average 6 to 7% larger than all-electron PySCF's, by up to 0.6 eV, and some metals' were off by as large a share or more. A small shift whose initial- and final-state parts nearly cancel can be off by a larger one. A member with unlike atoms of an element gives the sort that its note names. Unless the quantity names an element, that atom can be of another element from one member to the next, as the one that binds comes first. Outside metals each face has its own zero, its vacuum level, so a change of binding energy between faces includes that of their potentials, and spectra wouldn't show it as it stands. Members can differ in their site and coverage, and their own records have the known errors."], "members": [{"member": "Si(100)-(2×1), with one H on each dimer atom", "note": "2p3/2 of P in Cl2P, bonded to 2 Cl, and to Si of the surface; its own record has a doubt; its sort is unchecked against measurements. Its energy was slow to settle, probably as electrons drifted into a level that the hole pulls down, so every functional's value may include some or all of that transfer.", "r²SCAN": 136.21, "HSE06": 136.31, "PBEsol": 136.13}, {"member": "hydroxylated α-Al₂O₃(0001), with 15.3 bridging OH per nm²", "note": "2p3/2 of P in Cl2P, bonded to 2 Cl, and to O of the surface; its sort is unchecked against measurements", "r²SCAN": 137.17, "HSE06": 137.34, "PBEsol": 137.01}, {"member": "hydroxylated monoclinic HfO₂(-111), with 2.3 terminal OH and 2.3 bridging OH per nm²", "note": "2p3/2 of P in Cl2P, bonded to 2 Cl, and to O of the surface; its sort is unchecked against measurements", "r²SCAN": 137.87, "HSE06": 138.09, "PBEsol": 137.68}], "agreement": {"margin": 0.1, "all methods": {"on_each_member's_sign": {"agree": 3, "disagree": 0}, "on_each_pair's_order": {"agree": 3, "disagree": 0}}, "HSE06 against r²SCAN": {"on_each_member's_sign": {"agree": 3, "disagree": 0}, "on_each_pair's_order": {"agree": 3, "disagree": 0}, "mean_difference": 0.163, "mean_absolute_difference_as_percent_of_the_mean_size": 0.1, "mean_absolute_difference_in_changes_between_members_as_percent_of_their_mean_size": 7.2}, "PBEsol against r²SCAN": {"on_each_member's_sign": {"agree": 3, "disagree": 0}, "on_each_pair's_order": {"agree": 3, "disagree": 0}, "mean_difference": -0.143, "mean_absolute_difference_as_percent_of_the_mean_size": 0.1, "mean_absolute_difference_in_changes_between_members_as_percent_of_their_mean_size": 6.6}}}, {"quantity": "Cl 2p3/2 binding energy from the clean face's vacuum level, in eV", "methods_and_checks": ["Plane-wave PAW DFT in VASP 6.6.1, as the difference of total energies with and without a core hole, corrected on a surface for the hole's periodic images. Each functional takes the same structure, which r²SCAN+rVV10 in our DFT code relaxed, mostly from a learned potential's proposal. Each element's binding energies are tied to one measured line, so the functionals' agreement on their size shows little, and it's their changes between members that test them. The runs have a frozen core, and on our test molecules r²SCAN's 2p shifts of Al, Si, P and S were on average 6 to 7% larger than all-electron PySCF's, by up to 0.6 eV, and some metals' were off by as large a share or more. A small shift whose initial- and final-state parts nearly cancel can be off by a larger one. A member with unlike atoms of an element gives the sort that its note names. Unless the quantity names an element, that atom can be of another element from one member to the next, as the one that binds comes first. Outside metals each face has its own zero, its vacuum level, so a change of binding energy between faces includes that of their potentials, and spectra wouldn't show it as it stands. Members can differ in their site and coverage, and their own records have the known errors."], "members": [{"member": "Si(100)-(2×1), with one H on each dimer atom", "note": "2p3/2 of Cl, bonded to Si of the surface; its sort is unchecked against measurements", "r²SCAN": 203.95, "HSE06": 203.91, "PBEsol": 203.9}, {"member": "hydroxylated α-Al₂O₃(0001), with 15.3 bridging OH per nm²", "note": "2p3/2 of Cl in Cl2P, bonded to P; its sort is unchecked against measurements", "r²SCAN": 203.58, "HSE06": 203.56, "PBEsol": 203.58}, {"member": "hydroxylated monoclinic HfO₂(-111), with 2.3 terminal OH and 2.3 bridging OH per nm²", "note": "2p3/2 of Cl, bonded to Hf of the surface; its sort is unchecked against measurements", "r²SCAN": 202.78, "HSE06": 202.76, "PBEsol": 202.86}], "agreement": {"margin": 0.1, "all methods": {"on_each_member's_sign": {"agree": 3, "disagree": 0}, "on_each_pair's_order": {"agree": 3, "disagree": 0}}, "HSE06 against r²SCAN": {"on_each_member's_sign": {"agree": 3, "disagree": 0}, "on_each_pair's_order": {"agree": 3, "disagree": 0}, "mean_difference": -0.0267, "mean_absolute_difference_as_percent_of_the_mean_size": 0.0, "mean_absolute_difference_in_changes_between_members_as_percent_of_their_mean_size": 1.7}, "PBEsol against r²SCAN": {"on_each_member's_sign": {"agree": 3, "disagree": 0}, "on_each_pair's_order": {"agree": 3, "disagree": 0}, "mean_difference": 0.01, "mean_absolute_difference_as_percent_of_the_mean_size": 0.0, "mean_absolute_difference_in_changes_between_members_as_percent_of_their_mean_size": 11.1}}}]}